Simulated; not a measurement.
{"formula": "La5As4Se", "space_group": "Immm", "property": "electric field gradients and quadrupole couplings", "method": {"name": "r²SCAN+rVV10", "program": "dft", "known_error": "In our tests on 74 crystals, 83 quadrupole couplings of various elements lay typically 10% from the measured ones, and within 25% four times in five, though small ones can be far off."}, "notes": ["The gradients are for atoms at rest. Vzz is the tensor's principal value of largest size. A coupling is the size of eQVzz/h, for the isotope's tabulated quadrupole moment Q (Stone, IAEA, INDC(NDS)-0833, 2021). A site's number counts its element's sites in the structure's order.", "At La1, La2, La3 and Se, a coarser mesh of k-points may change the gradient by up to a quarter, or by 0.04 × 10²¹ V/m² where it is small."], "caution": "Some of these results are doubtful; see the notes after them.", "structure": {"cell": {"a": 4.354, "b": 6.151, "c": 21.77}, "sites": [["La", "2a", 0, 0, 0], ["La", "4i", 0, 0, 0.1999], ["La", "4i", 0, 0, 0.3965], ["As", "4j", 0.5, 0, 0.0987], ["As", "4j", 0.5, 0, 0.3005], ["Se", "2d", 0.5, 0, 0.5]], "relaxed_in": "r²SCAN+rVV10", "starting_structure": "a calculated one from the Alexandria database"}, "values": {"sites": {"La1": {"Vzz_1e21_V_per_m2": 8.17, "asymmetry": 0.02, "isotope": "139La", "quadrupole_coupling_size_MHz": 40.7, "highest_NQR_line_MHz": 8.72}, "La2": {"Vzz_1e21_V_per_m2": -0.77, "asymmetry": 0.44, "isotope": "139La", "quadrupole_coupling_size_MHz": 3.86, "highest_NQR_line_MHz": 0.809}, "La3": {"Vzz_1e21_V_per_m2": -3.63, "asymmetry": 0.29, "isotope": "139La", "quadrupole_coupling_size_MHz": 18.1, "highest_NQR_line_MHz": 3.85}, "As1": {"Vzz_1e21_V_per_m2": 0.56, "asymmetry": 0.31, "Vzz_axis": "along b (towards a neighbouring La)", "isotope": "75As", "quadrupole_coupling_size_MHz": 4.17, "highest_NQR_line_MHz": 2.12}, "As2": {"Vzz_1e21_V_per_m2": -0.78, "asymmetry": 0.83, "Vzz_axis": "along a", "isotope": "75As", "quadrupole_coupling_size_MHz": 5.83, "highest_NQR_line_MHz": 3.23}, "Se": {"Vzz_1e21_V_per_m2": 1.48, "asymmetry": 0.96}}}, "ground_state": {"method": "r²SCAN+rVV10", "program": "dft", "energy_above_hull_meV_per_atom": 4, "magnetic_order": "none"}, "notes_on_the_results": {"notes": ["By Löwdin's projections, As1's p orbital along the axis of Vzz holds 1.32 electrons, and the two across it 1.33 each on average; As2's p orbital along the axis of Vzz holds 1.32 electrons, and the two across it 1.32 each on average. These counts move charge from anions to cations, so they compare only between sites with like neighbours, and to about 0.03 electron. In our tests an imbalance of under 0.2 electron followed the gradient poorly.", "Where the asymmetry is near 1, Vzz's sign and axis say little."]}, "run_times": {"this_property": ["r²SCAN+rVV10 single point with electric field gradients, 2 runs (10 atoms): 22 s (675 k-points) and 57 s (1,620 k-points) on 16 vCPUs.", "r²SCAN+rVV10 single point (10 atoms, 336 k-points): 17 s on 16 vCPUs (AMD EPYC).", "Together these used 26 vCPU-minutes."]}}